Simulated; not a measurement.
{"fragment": "ScCp3", "formula": "ScC15H15", "covered_by": "CH3*, 14 in the cell, or 6.9 a nm²", "abbreviations": {"Cp": "cyclopentadienyl, C5H5"}, "face": "Al₃Sc(111)", "about": "Part of a network of reactions for the thermal atomic layer deposition of Al3Sc on itself. The slab was cut from the crystal at rev-vdW-DF2's lattice (a = 4.094 Å), and is 7.3 Å thick, with its lowest 50% of atoms held and Al and Sc outermost. In rev-vdW-DF2 it had the lowest surface energy of 9 endings of 5 low-index faces that aren't polar, each in its smallest cell, at chemical potentials midway between those of the film's equilibria with its two neighbouring solids. In rev-vdW-DF2's tests of this slab with Cl, CO and an adatom, a finer k-mesh than the energies' moved an energy of adsorption by up to 0.03 eV (2.3%), a wider cell (where the site was the same) by 0.04 eV (2.8%), and more held layers by 0.11 eV (7.6%), where the percentages are of those energies' mean size.", "method": "Plane-wave PAW DFT in our DFT code. rev-vdW-DF2 made the structures and vibrations, from starts that learned potentials proposed, and r²SCAN+rVV10, optB88-vdW and RPBE are single points on those structures. optB88-vdW is close kin to rev-vdW-DF2, so their agreement shows little. RPBE has no dispersion, so it binds large fragments too weakly, to the slab and to each other. A star marks what is adsorbed. Energies are electronic, with no zero-point energy unless they say so. PET-MAD ran with D3 dispersion. The slab is Al84Sc28, with its lowest 56 atoms held, in a cell of 2.03 nm² by 30 Å, with a dipole correction. Its k-mesh is 2×2 shifted for structures and 2×2 shifted for energies, which are extrapolated from a Gaussian smearing of 0.2 eV. Each energy had a search for lower electronic states. rev-vdW-DF2's also tested for a magnet, and the other methods have spin only where it found one. In a bond or a structure the slab's atoms are marked (s) and the layer's (l), and z is from the slab's highest atom under the layer alone. Atoms count as bonded within 1.22 times the sum of their covalent radii plus 0.1 Å, and hollows of different stacking aren't told apart. Wavenumbers are with the slab held still, so by the reduced mass the stretch of a bond to one of its atoms is too low, by up to about half where that atom is much the lighter. The layer is held still too, so the stretch of a heavy atom's bond to one of its light atoms can be several times too low. The layer's copies are spectators, and whatever the equation names is added to them. Every structure has that same count, which stay whole on the slab but are arranged anew, and its energy is taken against the layer alone, as its own search arranged it, which needn't be the lowest way. What is added can squeeze the spectators into the rest of a small cell, which can cost more than on a wide face at this coverage. Only a metal atom that is added, bare or in a complex, may bond to spectators, and not if one of its ligands is their like. Any other bond to one counts as another species, and so as another step. Whether such a layer would form, or last at a process's temperature, isn't tested here.", "the_layer_alone_in_rev-vdW-DF2": {"copies_by_their_bonds": {"C to 1 Al and 1 Sc": 14}}, "known_errors": ["Against 9 binding energies of H, O and small molecules on Ru, Rh and Ir, derived from measurements, the mean absolute error was 0.33 eV (29% of the mean size) in rev-vdW-DF2, 0.49 (43%) in r²SCAN+rVV10, 0.33 (29%) in optB88-vdW and 0.29 (25%) in RPBE. In rev-vdW-DF2, all of them were too strong. RPBE's error is mostly that of NH₃ and two alkanes, which it binds too weakly or not at all. In rev-vdW-DF2, 7 differences between them of over 0.2 eV (0.61 on average) were 25% off, and 100% had the right sign. So rev-vdW-DF2 missed our pass mark (0.2 eV and 25%, with differences under 50% off and 85% right in sign). Trends between faces are barely tested. No measured case had a halogen, a precursor or a large ligand, or was on Mo or a compound.", "In all 26 whole reactions that were checked against tabulated enthalpies (of metal halides, carbonyls and RuO₄), all four methods put the way from the gaseous precursor to the film too far uphill, by a mean 1.6 to 1.9 eV a molecule (47% to 57% of the mean size). Their spread doesn't show this error, and how it's shared among the steps is unknown.", "That check is of clean faces. Among spectators only two values were checked, water's binding among O on Ru and CO's barrier to burning among O on Rh (with 0.44 of a layer, against the measured 0.5), and the mean absolute error was 0.18 eV (20% of the mean size) in rev-vdW-DF2, 0.33 (37%) in r²SCAN+rVV10, 0.18 (21%) in optB88-vdW and 0.27 (30%) in RPBE. These are too few for a pass.", "A lower arrangement may exist. A fragment that is no step's reactant has seldom had such a start.", "Of 161 random states and tops on covered faces, a search twice as long from another seed found one lower by over 0.1 eV for 29 (18%), by 1.12 eV at most, and only a higher one for 25. It found one for 1 of the 2 that had none.", "In 14 random cases with no spin in the narrower cells, VASP's r²SCAN+rVV10 gave the saddles' heights over their two ends within 0.008 eV of this program's on average (1.0% of their mean size), and 0.04 eV at worst."], "search": "The learned potential PET-MAD relaxed 56 starts, and then 32 changes to the lowest. The starts brought the free molecule down onto the layer or into a hole in it, or took its poses from the clean face, so a lower form may lie behind a barrier. Another learned potential relaxed the lowest again. DFT relaxed 4 of the proposed structures.", "reaction": "ScCp3(g) → ScCp3*", "its_energy_eV": {"covered": {"rev-vdW-DF2": -0.6, "r²SCAN+rVV10": -0.63, "optB88-vdW": -0.84, "RPBE": 0.36, "range": "1.20 eV, 198% of their mean size (0.24 eV without RPBE)", "signs": "differ, but only by RPBE's"}, "clean": {"rev-vdW-DF2": -1.47, "r²SCAN+rVV10": -1.48, "optB88-vdW": -1.51, "RPBE": -0.22}}, "rise_from_the_clean_face_eV": {"rev-vdW-DF2": 0.87, "r²SCAN+rVV10": 0.85, "optB88-vdW": 0.67, "RPBE": 0.58, "range": "0.29 eV, 39% of their mean size (0.20 eV without RPBE)", "signs": "agree"}, "in_rev-vdW-DF2": {"bonded": "it lies clear of the slab", "bonded_on_the_clean_face": "C to 1 Sc (×5)", "bonds_to_the_slab_Å": "none, and the nearest contact is 3.70 Å", "own_bonds_Å": {"Sc1–C2": 2.53, "Sc1–C4": 2.6, "C2–C4": 1.42, "Sc1–C6": 2.68, "C4–C6": 1.41, "Sc1–C8": 2.59, "C6–C8": 1.41, "Sc1–C10": 2.52, "C2–C10": 1.41, "C8–C10": 1.42, "Sc1–C12": 2.52, "Sc1–C14": 2.58, "C12–C14": 1.42, "Sc1–C16": 2.67, "C14–C16": 1.41, "Sc1–C18": 2.6, "C16–C18": 1.41, "Sc1–C20": 2.53, "C12–C20": 1.41, "C18–C20": 1.42, "Sc1–C22": 2.52, "Sc1–C24": 2.54, "C22–C24": 1.41, "Sc1–C26": 2.62, "C24–C26": 1.42, "Sc1–C28": 2.68, "C26–C28": 1.41, "Sc1–C30": 2.59, "C22–C30": 1.42, "C28–C30": 1.41}, "bader_charge_e": -0.04, "bader_charges_e": {"Sc1": 1.72, "C2": -0.14, "C4": -0.16, "C6": -0.09, "C8": -0.16, "C10": -0.16, "C12": -0.15, "C14": -0.16, "C16": -0.09, "C18": -0.16, "C20": -0.15, "C22": -0.15, "C24": -0.15, "C26": -0.17, "C28": -0.09, "C30": -0.15}, "work_function_eV": {"the_layer_alone": 3.52, "with_it": 3.52}, "wavenumbers_cm-1": "22 23 34 39 54 64 81 88 111 137 142 144 158 209 209 219 220 242 266 294 298 595 596 598 600 603 604 753 754 758 767 768 769 775 777 781 832 832 833 833 833 834 861 863 865 881 882 888 1006 1012 1013 1014 1017 1018 1056 1057 1058 1058 1060 1065 1132 1132 1134 1250 1251 1256 1360 1361 1362 1367 1367 1369 1428 1431 1432 1433 1439 1439 3092 3113 3117 3118 3119 3120 3134 3140 3143 3145 3146 3148 3156 3157 3164", "to_the_nearest_spectators_Å": ["H9–H(l) 2.21", "H19–H(l) 2.21", "H27–H(l) 2.27"], "structure_Å": "Sc1 0.00 0.00 5.89; C2 2.25 0.70 6.80; H3 2.75 0.00 7.47; C4 1.39 1.75 7.20; H5 1.11 1.99 8.23; C6 1.01 2.47 6.05; H7 0.35 3.33 6.02; C8 1.57 1.83 4.93; H9 1.46 2.13 3.89; C10 2.36 0.73 5.39; H11 2.95 0.07 4.77; C12 -0.60 -2.33 6.65; H13 -1.51 -2.43 7.23; C14 0.70 -2.13 7.18; H15 0.95 -2.04 8.23; C16 1.62 -2.12 6.10; H17 2.69 -1.98 6.17; C18 0.88 -2.25 4.90; H19 1.30 -2.27 3.90; C20 -0.49 -2.39 5.24; H21 -1.30 -2.55 4.54; C22 -1.83 1.60 6.55; H23 -1.56 2.36 7.28; C24 -1.73 1.71 5.14; H25 -1.37 2.57 4.59; C26 -2.21 0.49 4.58; H27 -2.29 0.28 3.51; C28 -2.65 -0.34 5.63; H29 -3.06 -1.34 5.52; C30 -2.38 0.32 6.85; H31 -2.59 -0.06 7.85; H(l) 0.54 2.98 2.07; H(l) 0.79 -1.15 2.06; H(l) -1.89 -1.57 2.27"}, "notes": ["ScCp3* is bound differently on the clean face (C to 1 Sc (×5)), so the two faces' values are of unlike states."], "run_times": ["a search for a fragment's layers with the learned potential PET-MAD (224 atoms): 5,656 s on 16 vCPUs (AMD EPYC).", "anneals by molecular dynamics, and relaxations with a learned potential, and not DFT (168 atoms): 98 s on one shared H100.", "relaxations with a learned potential, and not DFT, 2 runs (168 to 199 atoms): 2 s each on one shared H100.", "rev-vdW-DF2 relaxation of a slab in our DFT code, 8 runs (168 to 199 atoms): 112 to 1,005 s each on 16 vCPUs (AMD EPYC, Intel Xeon).", "rev-vdW-DF2 single point on a slab in our DFT code, with a search for lower electronic states, 4 runs (168 to 199 atoms): 53 to 630 s each on 16 vCPUs (AMD EPYC, Intel Xeon).", "a search for a fragment's poses with the learned potential PET-MAD (143 atoms): 1,975 s on 16 vCPUs (AMD EPYC).", "a search for a fragment's poses among spectators with the learned potential PET-MAD (199 atoms): 1,178 s on 16 vCPUs (Intel Xeon).", "r²SCAN+rVV10 single point on a slab in our DFT code, with a search for lower electronic states, 2 runs (168 to 199 atoms): 183 to 235 s each on 16 vCPUs (AMD EPYC, Intel Xeon).", "optB88-vdW single point on a slab in our DFT code, with a search for lower electronic states, 2 runs (168 to 199 atoms): 55 to 75 s each on 16 vCPUs (AMD EPYC, Intel Xeon).", "RPBE single point on a slab in our DFT code, with a search for lower electronic states, 2 runs (168 to 199 atoms): 54 to 68 s each on 16 vCPUs (AMD EPYC).", "rev-vdW-DF2 force constants of an adsorbate by finite differences in our DFT code, 6 runs (199 atoms): 1,025 to 2,889 s each on 16 vCPUs (AMD EPYC, Intel Xeon)."]}